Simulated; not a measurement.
{"formula": "PbSn3Se4", "space_group": "Cmmm", "property": "electric field gradients and quadrupole couplings", "method": {"name": "r²SCAN+rVV10", "program": "dft", "known_error": "In our tests on 74 crystals, 83 quadrupole couplings of various elements lay typically 10% from the measured ones, and within 25% four times in five, though small ones can be far off."}, "notes": ["The gradients are for atoms at rest. Vzz is the tensor's principal value of largest size. A site's number counts its element's sites in the structure's order.", "Spin–orbit coupling is left out, which can move the gradients at and beside Pb and Sn. In our tests it moved some heavy elements' by next to nothing, and Bi's in Bi₂Se₃ by over half.", "We haven't compared a gradient at Pb with measurement, so the known error doesn't cover it.", "The remaining notes are on the crystal's structure and ground state.", "The ground state's two gaps alone don't show whether spin–orbit coupling has inverted the bands."], "caution": "Some of these results are doubtful; see the notes after them.", "structure": {"cell": {"a": 8.525, "b": 12.052, "c": 4.259}, "sites": [["Pb", "2a", 0, 0, 0], ["Sn", "2b", 0.5, 0, 0], ["Sn", "4f", 0.25, 0.25, 0.5], ["Se", "4h", 0.2554, 0, 0.5], ["Se", "4i", 0, 0.2527, 0]], "relaxed_in": "r²SCAN+rVV10", "starting_structure": "a calculated one from the Alexandria database"}, "values": {"sites": {"Pb": {"Vzz_1e21_V_per_m2": -0.46, "asymmetry": 0.58, "Vzz_axis": "along a"}, "Sn1": {"Vzz_1e21_V_per_m2": -0.17, "asymmetry": 0.43}, "Sn2": {"Vzz_1e21_V_per_m2": -0.2, "asymmetry": 0.88}, "Se1": {"Vzz_1e21_V_per_m2": 1.94, "asymmetry": 0.06}, "Se2": {"Vzz_1e21_V_per_m2": -1.94, "asymmetry": 0.03}}}, "ground_state": {"method": "r²SCAN+rVV10", "program": "dft", "energy_above_hull_meV_per_atom": 35, "magnetic_order": "none"}, "notes_on_the_results": {"notes": ["By Löwdin's projections, Pb's p orbital along the axis of Vzz holds 0.56 electrons, and the two across it 0.55 each on average. These counts move charge from anions to cations, so they compare only between sites with like neighbours, and to about 0.03 electron. In our tests an imbalance of under 0.2 electron followed the gradient poorly.", "At Sn1, Sn2, Se1 and Se2, a coarser mesh of k-points may change the gradient by up to a quarter, or by 0.04 × 10²¹ V/m² where it is small.", "Where the asymmetry is near 1, Vzz's sign and axis say little.", "The remaining notes are on the crystal's structure and ground state.", "The ground state's bands, in r²SCAN+rVV10, touch or overlap only slightly, and that functional can close a real gap."]}, "run_times": {"this_property": ["r²SCAN+rVV10 single point with electric field gradients, 2 runs (8 atoms): 15 s (864 k-points) and 34 s (1,920 k-points) on 16 vCPUs (Intel Xeon).", "r²SCAN+rVV10 single point (8 atoms, 384 k-points): 54 s on 4 vCPUs (Intel Xeon).", "Together these used 17 vCPU-minutes."]}}